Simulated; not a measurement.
{"formula": "Ag6SiF12", "space_group": "R-3", "property": "Bader charges", "method": {"name": "r²SCAN, with Bader's analysis of the density", "program": "our DFT code", "known_error": "In our tests on over 100 crystals, our DFT code's and VASP's mean charges of an element differed by 0.01 e in the median, and by about 0.3 e at most, in perchlorates, where our DFT code's match a calculation with all the electrons."}, "notes": ["Sites are numbered by element in the order of the structure's list, and are given only where an element's atoms differ by 0.05 e or more.", "A Bader charge is not an oxidation state: in a salt it's usually smaller, and in an alloy it also counts how the atoms share the space.", "Our own script averages the atoms' charges, and gives any maximum of the density on a bond between two like atoms of a non-metal or metalloid to those atoms.", "Electrons between the atoms, as in an electride, count as an atom's unless the density has a maximum there.", "The remaining notes are on the crystal's structure and ground state.", "Without a U, r²SCAN can turn an insulating oxide or halide with moments into a metal.", "r²SCAN can give a metal moments that are too large, or that the real one lacks, and can choose the wrong order."], "caution": "The crystal's structure or ground state is in some doubt; see the notes after the results.", "values": {"mean_charges_e": {"Ag": 0.98, "Si": 3.41, "F": -0.77}, "charges_of_unlike_sites_e": {"F1": -0.69, "F2": -0.86}, "mean_basin_volumes_Å3": {"Ag": 18.5, "Si": 2.4, "F": 13.3}}, "structure": {"cell": {"a": 9.944, "c": 9.574}, "sites": [["Ag", "18f", 0.044, 0.2471, 0.6547], ["Si", "3a", 0, 0, 0], ["F", "18f", 0.0241, 0.2343, 0.3992], ["F", "18f", 0.0597, 0.1605, 0.8986]], "relaxed_in": "r²SCAN", "starting_structure": "a calculated one from the Open Quantum Materials Database"}, "ground_state": {"method": "r²SCAN", "program": "our DFT code", "energy_above_hull_meV_per_atom": 9, "magnetic_order": "ferromagnetic", "kind_of_order_is_decided_in_this_method": false}, "notes_on_the_results": {"notes": ["The remaining notes are on the crystal's structure and ground state.", "The magnetic order is undecided, since the lowest states are too close to rank with confidence.", "The ground state's Fermi level lies about 0.3 eV below a gap of about 1.7 eV, with 2 holes between them for every 19 atoms."]}, "run_times": {"this_property": ["Our DFT code, r²SCAN single point with Bader charges (19 atoms, 324 k-points, spin-polarised): 44 s on 16 vCPUs (AMD EPYC)."]}}